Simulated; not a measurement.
{"formula": "C4H12N6O3", "space_group": "P-1", "property": "band gap under pressure", "method": {"name": "r²SCAN+rVV10, from cells of slightly less and more volume with the shape and atoms relaxed, at 0 K", "program": "dft", "known_error": "In our tests of r²SCAN on nine mostly stiff crystals without moments, the gap's dE/d ln V was on average 1.0 eV from the measured one and its dE/dP 7 meV per GPa, though a soft crystal's error per GPa can be many times that."}, "notes": ["Its molecules, chains or layers are only weakly bound to one another, so the modulus, and any slope per GPa, is rough.", "The remaining notes are on the crystal's structure and ground state.", "In a crystal of molecules, the gap in r²SCAN+rVV10 was typically 35 to 45% narrower than by G₀W₀ in our tests."], "values": {"gap_slope_with_pressure_meV_per_GPa": -135, "gap_slope_with_log_volume_eV": 1.92, "least_direct_gap_slope_with_log_volume_eV": 1.89, "hydrostatic_bulk_modulus_GPa": 14.2}, "structure": {"cell": {"a": 6.997, "b": 7.465, "c": 8.686, "alpha": 77.51, "beta": 73.39, "gamma": 85.83}, "sites": [["C", "2i", 0.1167, 0.3915, 0.2809], ["C", "2i", 0.2544, 0.5573, 0.9943], ["C", "2i", 0.3185, 0.6645, 0.2194], ["C", "2i", 0.3367, 0.7546, 0.4565], ["H", "2i", -0.0393, 0.4237, 0.2836], ["H", "2i", 0.133, 0.3791, 0.4035], ["H", "2i", 0.1381, 0.6506, 0.9614], ["H", "2i", 0.1339, 0.9215, 0.3687], ["H", "2i", 0.158, 0.262, 0.2399], ["H", "2i", 0.2111, 0.9952, 0.519], ["H", "2i", 0.2368, 0.423, 0.9705], ["H", "2i", 0.3372, 0.8659, 0.0102], ["H", "2i", 0.3999, 0.6107, 0.9191], ["H", "2i", 0.4114, 0.8134, 0.6488], ["H", "2i", 0.4628, 0.9059, 0.1466], ["H", "2i", 0.5167, 0.6071, 0.5866], ["O", "2i", 0.1035, 0.1384, 0.6861], ["O", "2i", 0.1235, 0.1687, 0.924], ["O", "2i", 0.3262, 0.9833, 0.7927], ["N", "2i", 0.1818, 0.0983, 0.8024], ["N", "2i", 0.2295, 0.9105, 0.4383], ["N", "2i", 0.2441, 0.5359, 0.1669], ["N", "2i", 0.3456, 0.6248, 0.3699], ["N", "2i", 0.384, 0.8202, 0.1126], ["N", "2i", 0.4329, 0.7245, 0.5719]], "relaxed_in": "r²SCAN+rVV10", "starting_structure": "a measured one from the Crystallography Open Database"}, "ground_state": {"method": "r²SCAN+rVV10", "program": "dft", "energy_above_hull_meV_per_atom": 258, "band_gap_eV": 3.72, "magnetic_order": "none"}, "notes_on_the_results": {"notes": ["With 2% less and more volume (steps of 0.02 in ln V), and the shape and atoms relaxed, the pressure changes by +0.31 and −0.26 GPa, which is a bulk modulus of 14.2 GPa. Each 1% of volume changes a by 0.46%, b by 0.26% and c by 0.22%, and the angles too.", "The r²SCAN+rVV10 gap changes by −39 meV when squeezed and by +38 meV when stretched, so dE/d ln V is 1.92 eV and dE/dP is −135.0 meV per GPa.", "The least direct gap changes by −38 meV when squeezed and by +37 meV when stretched, so its dE/d ln V is 1.89 eV and its dE/dP is −133.0 meV per GPa.", "The remaining notes are on the crystal's structure and ground state.", "Its volume ends 6% smaller than in the measured structure from which it began. The calculation leaves out thermal and zero-point expansion."]}, "run_times": {"this_property": ["r²SCAN+rVV10 relaxation in a fixed cell, 11 runs (50 atoms, 100 k-points): from 13 s (1 step) to 3.0 min (10 steps) on 16 vCPUs, summing to 12 min.", "r²SCAN+rVV10 single point with band energies, 3 runs (50 atoms): from 8 s (36 k-points, bands at 55 k-points) to 11 s (32 k-points, bands at 51 k-points) on 16 vCPUs (AMD EPYC), summing to 29 s.", "Together these used 3.4 vCPU-hours."]}}